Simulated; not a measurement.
{"formula": "Cs2Cu3TiF12", "space_group": "P2_1/c", "property": "magnetic ground state among collinear orders", "method": {"name": "r²SCAN+U (U = 3 eV on Cu and 1.4 eV on Ti)", "program": "dft", "known_error": "It can choose the wrong order, or give one to a crystal that really has none, and on three antiferromagnets of divalent Cu in our tests, r²SCAN with a U made the strongest coupling 1.3 to 1.9 times the measured one. Its competing phases and elements may have used any of our builds. Put on one zero, their energies agreed within 0.13 meV per atom in nine of ten, but about one magnetic run in fifty ended in another state."}, "notes": ["The moments are spins alone, and a site's is that within a sphere whose radius is about 0.4 of its atom's shortest bond.", "A label such as Cu1 counts that element's sites, in the structure's order.", "In our tests on five chlorides and bromides, the gap in r²SCAN with a U was up to 1.5 eV too narrow. We have tested no fluoride, whose gap may be several eV too narrow."], "caution": "Some of these results are doubtful; see the notes after them.", "values": {"magnetic_order": "antiferromagnetic", "kind_of_order_is_decided_in_this_method": true, "net_moment_μB_per_formula_unit": 0.0, "site_moments_μB": {"Cu1": [0.8, -0.8], "Cu2": [0.8, -0.8], "F3": [0.09, -0.09]}, "list_of_orders": [{"order": "spins opposed in none of the Cu1–Cu2 pairs at 3.49 Å, all of the Cu2–Cu2 pairs at 3.52 Å, all of the Cu1–Cu2 pairs at 3.57 Å, all of the Cu2–Cu2 pairs at 6.13 Å and none of the Cu1–Cu2 pairs at 6.88 Å", "energy_meV_per_magnetic_atom": -18.7}, {"order": "the ground state's order (spins opposed in none of the Cu1–Cu2 pairs at 3.49 Å, all of the Cu2–Cu2 pairs at 3.52 Å, all of the Cu1–Cu2 pairs at 3.57 Å, all of the Cu2–Cu2 pairs at 6.13 Å and all of the Cu1–Cu2 pairs at 6.88 Å)", "energy_meV_per_magnetic_atom": -18.6}, {"order": "spins opposed in half of the Cu1–Cu2 pairs at 3.49 Å, half of the Cu2–Cu2 pairs at 3.52 Å, all of the Cu1–Cu2 pairs at 3.57 Å, half of the Cu2–Cu2 pairs at 6.13 Å and none of the Cu1–Cu2 pairs at 6.88 Å", "energy_meV_per_magnetic_atom": -17.5}, {"order": "spins opposed in all of the Cu1–Cu2 pairs at 3.49 Å, none of the Cu2–Cu2 pairs at 3.52 Å, all of the Cu1–Cu2 pairs at 3.57 Å, none of the Cu2–Cu2 pairs at 6.13 Å and none of the Cu1–Cu2 pairs at 6.88 Å", "energy_meV_per_magnetic_atom": -16.7}, {"order": "parallel spins", "energy_meV_per_magnetic_atom": 0}]}, "structure": {"cell": {"a": 7.783, "b": 7.041, "c": 12.23, "beta": 122.15}, "sites": [["Cs", "4e", 0.3405, 0.004, 0.6151], ["Cu", "2a", 0, 0, 0], ["Cu", "4e", 0.0125, 0.2249, 0.2584], ["Ti", "2b", 0.5, 0, 0], ["F", "4e", 0.0308, 0.7149, 0.6052], ["F", "4e", 0.0631, 0.5304, 0.8193], ["F", "4e", 0.0994, 0.1703, 0.1423], ["F", "4e", 0.3334, 0.5455, 0.5651], ["F", "4e", 0.3323, 0.6508, 0.3551], ["F", "4e", 0.3522, 0.2183, 0.9126]], "relaxed_in": "r²SCAN+U (U = 3 eV on Cu and 1.4 eV on Ti)", "starting_structure": "a calculated one from the Materials Project"}, "ground_state": {"method": "r²SCAN+U", "program": "dft", "energy_above_hull_meV_per_atom": 0}, "notes_on_the_results": {"notes": ["By their coarse meshes of k-points, the list's energies can be several meV off.", "Spins are parallel out to 3.49 Å, and opposed in all of the Cu2–Cu2 pairs at 3.53 Å and in all of the Cu1–Cu2 pairs at 3.58 Å.", "This is the lowest state found from 20 collinear starts. The list's distances and energies, per Cu, are from rougher runs with fewer k-points, on the structure relaxed from parallel spins. With the two compared states relaxed and with the full k-points, this state lies 19.5 meV per Cu below parallel spins. The list leaves out further states, from −17.2 up.", "The electrons with a U may settle in several states, and this is the lowest that a search found in this cell."]}}